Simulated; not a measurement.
{"material": "amorphous SiO₂/largely crystalline HfO₂ with an oxide layer of 50% Nb and 50% Y", "family": "dipole layers between amorphous silica and largely crystalline hafnia", "design": {"dopant": "Nb", "codopant": "Y", "share": 50}, "added_cations_1e14_per_cm2": {"Nb": 3.63, "Y": 3.63}, "method": "Learned potentials made this structure. NEP89 quenched the two films, and PET-MAD relaxed them, and then, with every mass set to 25 u, melted the middle of the stack at 5000 K, held it at 3200 K for 4.5 ps, cooled it to 1400 K in 9 ps and then to 100 K, and relaxed it. r²SCAN at 500 eV (PAW, Γ point, dipole correction) then relaxed it for up to 12 steps, towards 0.12 eV/Å. Atoms tagged 0 stayed where the potentials put them, and those tagged 2 moved as one body. The undoped stacks' and crystalline oxides' values were calculated beforehand in the DFT code, with the same PAW files. A threshold shift is the vacuum step of a blank, which is the same stack with a layer of HfO₂, less this stack's.", "check_against_measurements": "This method missed its check: for six elements, differences between mean shifts were 0.32 V off, where 0.25 was allowed and predicting no change gives 0.44. That supports a large change's direction, and not its size. The other quantities are unchecked. No measured shift was compared for Nb. Measured with Y alone, in other stacks: −0.14 V for 0.1 nm of its oxide, and −0.22 V for 0.7 nm (Zheng et al., IEEE Transactions on Electron Devices, 2022).", "limits": "There is no silicon channel, gate metal or fixed charge, and the layer was put at the interface by hand. The potentials have no explicit long-range electrostatics. PET-MAD's energies favour large dipoles more than r²SCAN's do, so it probably exaggerates differences between layers. The slab's free faces can set its gap. The melt's height is fixed by an assumed volume for each oxide, which the added thickness mostly repeats.", "note": "This is one small glass. Its step scatters from glass to glass by 0.6 to 1.2 V, depending on the layer, so only the mean of many is a prediction. A state's shares are as the DFT code divides it among the atoms, and another division would give other shares.", "zero_of_the_shifts": "The blank only adds HfO₂ to HfO₂, which should shift nothing, yet its vacuum step lies 0.26 ± 0.05 V from that of the stack with no layer, for an unknown cause. So the zero of these shifts is unsure by about that much, and those from the blank were mostly more negative than the measured ones. This layer's mean shift is negative from the blank and positive from the stack with no layer, so the calculation doesn't show which way it moves a threshold.", "threshold_shift_of_all_cells_V": {"mean": -0.158, "standard_error": 0.061, "cells": 126, "mean_from_the_stack_with_no_layer": 0.104}, "r2SCAN": {"vacuum_step_hafnia_less_silica_eV": -1.279, "slab_gap_eV": 3.433, "highest_filled_state_shares": {"O": 0.95, "Si": 0.03, "Hf": 0.0, "Nb": 0.0, "Y": 0.02}, "lowest_empty_state_shares": {"O": 0.32, "Si": 0.0, "Hf": 0.07, "Nb": 0.61, "Y": 0.0}, "threshold_shift_V": -0.24, "largest_force_left_eV_per_angstrom": 0.075, "dopants": {"Nb": {"effective_coordination_number": 4.4, "oxygen_bond_angstrom": 1.911, "share_of_its_oxygens_on_Si": 0.05, "share_of_its_oxygens_on_Hf": 0.79}, "Y": {"effective_coordination_number": 4.81, "oxygen_bond_angstrom": 2.247, "share_of_its_oxygens_on_Si": 0.25, "share_of_its_oxygens_on_Hf": 0.6}}, "Si_O_Si_bridges": 45, "oxygens_on_one_Si": 6, "O_O_bonds": 0}, "structure_from_the_learned_potentials": {"cell_angstrom": [10.5, 10.5, 30.0], "elements": "O Si O Si O O O Si O O Si Si O O Si Si O Si O Si O O O O O O Si O O Si Si O Si O O O O O O O O O Si O Si Si Si Si O O O O O O O O Si Si O O O O Si Si O O Si O O O O Si O O Hf O Hf O O O O O O O Hf Hf O Hf O O O O O O O O O O O Hf O Hf O O O Hf Hf O Hf O Hf O O O O Hf O O O O O Hf Hf Hf O Hf O Hf O O O O O Hf Hf O Hf Hf Hf O Hf O Hf O O O O O Nb O O Y O Y O O O O Nb Y O O Y O O O Nb Nb", "tags": "100110101110011100010110001110011100100000011001011110001000101100111110121121111111111222122111222222212111222122212121222111112221211222211122111111111111111111111111", "positions_angstrom": [[10.098, 8.261, 18.786], [8.084, 5.656, 6.779], [2.458, 1.23, 7.975], [0.818, 1.481, 12.184], [4.059, 6.143, 10.121], [4.621, 7.228, 5.684], [2.584, 2.968, 9.994], [8.967, 0.831, 7.363], [3.78, 6.941, 12.7], [7.375, 10.128, 10.782], [3.113, 3.286, 11.457], [7.81, 8.662, 6.98], [7.625, 8.585, 8.613], [8.232, 6.54, 10.732], [3.08, 6.293, 11.422], [6.593, 9.194, 9.698], [8.011, 5.58, 8.407], [2.859, 3.557, 5.946], [8.404, 7.239, 6.452], [6.983, 7.097, 11.558], [5.014, 1.647, 7.422], [6.202, 6.046, 12.447], [8.627, 10.498, 13.192], [6.356, 9.006, 6.348], [0.539, 3.223, 8.143], [4.599, 8.04, 8.147], [6.191, 2.488, 11.526], [9.509, 4.344, 10.329], [2.349, 1.46, 18.527], [5.016, 5.669, 6.098], [3.93, 6.607, 8.574], [6.382, 1.38, 12.681], [1.234, 7.386, 9.405], [2.632, 4.776, 11.877], [9.648, 1.973, 6.414], [4.716, 5.544, 7.676], [0.943, 0.815, 10.69], [10.43, 6.488, 9.131], [6.643, 5.344, 6.014], [5.637, 10.237, 8.937], [2.336, 6.854, 8.331], [2.965, 3.714, 7.557], [6.07, 1.26, 8.569], [7.494, 3.439, 11.697], [4.996, 6.221, 13.599], [10.417, 3.417, 6.625], [4.815, 8.59, 6.618], [8.409, 9.57, 11.889], [9.85, 0.458, 8.658], [9.757, 9.39, 11.026], [0.848, 4.939, 14.648], [2.226, 2.36, 12.499], [1.777, 7.115, 10.922], [3.967, 4.629, 5.351], [7.546, 1.38, 7.921], [0.984, 8.976, 9.223], [7.284, 0.815, 13.948], [3.644, 0.997, 6.833], [3.87, 9.921, 6.403], [9.304, 4.615, 6.394], [4.68, 3.109, 11.728], [1.226, 3.705, 5.642], [9.071, 5.735, 9.625], [9.077, 3.797, 11.806], [8.76, 9.914, 6.575], [3.258, 1.998, 5.586], [0.115, 10.18, 9.865], [0.646, 3.466, 17.98], [6.085, 2.088, 9.948], [9.281, 5.006, 12.875], [10.069, 2.543, 12.17], [2.073, 2.758, 8.51], [4.758, 2.632, 21.07], [3.15, 9.16, 22.827], [10.153, 0.803, 20.549], [9.076, 2.673, 20.637], [1.398, 8.046, 23.113], [7.16, 0.519, 17.29], [1.556, 7.84, 20.987], [8.519, 10.269, 21.014], [9.453, 5.573, 19.271], [6.732, 5.741, 18.844], [2.911, 4.776, 16.574], [5.036, 5.375, 20.809], [2.231, 0.246, 16.934], [3.072, 9.067, 20.167], [6.627, 1.448, 19.68], [10.149, 0.133, 24.216], [8.397, 4.23, 24.642], [4.896, 4.23, 24.649], [8.148, 3.68, 17.744], [8.4, 1.425, 24.591], [1.4, 9.484, 24.639], [1.756, 6.438, 18.659], [5.522, 7.184, 14.733], [1.398, 8.88, 15.983], [10.148, 9.16, 22.826], [8.397, 9.482, 24.641], [4.898, 6.673, 24.592], [3.15, 5.38, 24.218], [10.145, 1.383, 22.631], [3.15, 0.13, 24.218], [1.395, 6.674, 24.584], [10.302, 6.484, 16.657], [1.394, 1.426, 24.588], [3.041, 1.782, 20.438], [8.324, 5.667, 17.514], [8.95, 9.672, 16.098], [6.648, 0.131, 24.218], [3.151, 3.91, 22.827], [8.397, 2.795, 23.116], [8.273, 7.514, 20.945], [6.644, 3.911, 22.828], [3.15, 1.384, 22.636], [4.899, 9.481, 24.645], [10.445, 3.876, 19.816], [6.643, 6.634, 22.636], [6.641, 9.217, 19.176], [6.646, 9.162, 22.826], [1.195, 2.57, 20.936], [10.148, 6.633, 22.631], [8.397, 8.046, 23.115], [6.647, 5.379, 24.22], [10.471, 9.796, 14.815], [8.243, 5.606, 15.432], [10.185, 6.972, 20.502], [5.079, 8.667, 21.148], [8.366, 9.401, 18.052], [1.401, 4.232, 24.641], [3.15, 6.634, 22.634], [4.902, 1.424, 24.594], [1.664, 0.051, 20.691], [8.4, 6.672, 24.585], [3.008, 5.781, 20.425], [6.107, 6.979, 20.273], [10.149, 3.908, 22.826], [4.898, 8.043, 23.117], [1.4, 2.795, 23.114], [10.149, 5.38, 24.215], [4.34, 0.205, 19.802], [6.561, 10.37, 20.858], [9.64, 0.542, 18.618], [4.897, 2.793, 23.118], [6.647, 1.385, 22.634], [2.235, 9.162, 18.342], [0.486, 0.84, 16.027], [6.491, 10.124, 14.626], [4.004, 7.269, 19.545], [2.544, 3.379, 17.628], [2.733, 2.214, 16.091], [4.5, 4.782, 14.063], [7.31, 8.219, 15.053], [7.725, 8.211, 12.537], [6.091, 3.622, 19.538], [9.856, 7.794, 14.21], [0.98, 5.276, 20.831], [4.917, 2.54, 17.963], [0.784, 0.345, 13.296], [5.481, 0.763, 18.064], [8.989, 1.874, 16.781], [7.746, 7.66, 17.225], [8.036, 1.891, 14.855], [2.718, 3.874, 14.545], [4.252, 10.469, 16.914], [6.013, 7.958, 10.564], [3.082, 3.917, 19.47], [0.971, 7.646, 17.567], [9.823, 5.916, 14.48]]}, "structure_after_r2SCAN": {"cell_angstrom": [10.5, 10.5, 30.0], "elements": "O Si O Si O O O Si O O Si Si O O Si Si O Si O Si O O O O O O Si O O Si Si O Si O O O O O O O O O Si O Si Si Si Si O O O O O O O O Si Si O O O O Si Si O O Si O O O O Si O O Hf O Hf O O O O O O O Hf Hf O Hf O O O O O O O O O O O Hf O Hf O O O Hf Hf O Hf O Hf O O O O Hf O O O O O Hf Hf Hf O Hf O Hf O O O O O Hf Hf O Hf Hf Hf O Hf O Hf O O O O O Nb O O Y O Y O O O O Nb Y O O Y O O O Nb Nb", "tags": "100110101110011100010110001110011100100000011001011110001000101100111110121121111111111222122111222222212111222122212121222111112221211222211122111111111111111111111111", "positions_angstrom": [[9.882, 8.516, 18.753], [8.084, 5.656, 6.779], [2.458, 1.23, 7.975], [0.804, 1.556, 12.159], [4.063, 6.145, 10.122], [4.621, 7.228, 5.684], [2.564, 3.02, 9.99], [8.967, 0.831, 7.363], [3.783, 6.986, 12.69], [7.385, 10.166, 10.762], [3.102, 3.342, 11.45], [7.81, 8.662, 6.98], [7.625, 8.585, 8.613], [8.225, 6.603, 10.718], [3.087, 6.33, 11.418], [6.603, 9.21, 9.698], [8.011, 5.58, 8.407], [2.859, 3.557, 5.946], [8.404, 7.239, 6.452], [6.973, 7.138, 11.554], [5.014, 1.647, 7.422], [6.202, 6.087, 12.451], [8.555, 10.562, 13.2], [6.356, 9.006, 6.348], [0.539, 3.223, 8.143], [4.599, 8.04, 8.147], [6.17, 2.562, 11.489], [9.513, 4.4, 10.357], [2.13, 1.728, 18.483], [5.016, 5.669, 6.098], [3.93, 6.607, 8.574], [6.328, 1.448, 12.636], [1.232, 7.388, 9.4], [2.614, 4.827, 11.898], [9.648, 1.973, 6.414], [4.716, 5.544, 7.676], [0.935, 0.865, 10.672], [10.43, 6.488, 9.131], [6.643, 5.344, 6.014], [5.637, 10.237, 8.937], [2.336, 6.854, 8.331], [2.965, 3.714, 7.557], [6.07, 1.26, 8.569], [7.482, 3.492, 11.666], [5.002, 6.281, 13.601], [10.417, 3.417, 6.625], [4.815, 8.59, 6.618], [8.398, 9.618, 11.891], [9.85, 0.458, 8.658], [9.762, 9.444, 11.051], [0.798, 5.2, 14.638], [2.208, 2.422, 12.482], [1.783, 7.142, 10.915], [3.967, 4.629, 5.351], [7.546, 1.38, 7.921], [0.984, 8.976, 9.223], [7.202, 0.919, 13.924], [3.644, 0.997, 6.833], [3.87, 9.921, 6.403], [9.304, 4.615, 6.394], [4.675, 3.212, 11.684], [1.226, 3.705, 5.642], [9.06, 5.768, 9.63], [9.057, 3.871, 11.831], [8.76, 9.914, 6.575], [3.258, 1.998, 5.586], [0.124, 10.197, 9.868], [0.428, 3.723, 17.903], [6.068, 2.112, 9.929], [9.219, 5.076, 12.908], [10.05, 2.61, 12.169], [2.073, 2.758, 8.51], [4.524, 2.92, 21.028], [2.899, 9.447, 22.786], [9.916, 1.083, 20.519], [8.837, 2.977, 20.572], [1.147, 8.333, 23.072], [6.974, 0.785, 17.263], [1.305, 8.121, 20.95], [8.283, 10.538, 20.975], [9.242, 5.834, 19.223], [6.529, 5.978, 18.825], [2.781, 5.018, 16.54], [4.791, 5.636, 20.762], [2.058, 0.501, 16.907], [2.828, 9.353, 20.146], [6.404, 1.696, 19.658], [9.898, 0.42, 24.174], [8.146, 4.517, 24.601], [4.645, 4.517, 24.608], [7.936, 3.905, 17.723], [8.149, 1.712, 24.55], [1.149, 9.771, 24.598], [1.535, 6.693, 18.636], [5.482, 7.288, 14.713], [1.243, 9.106, 15.96], [9.896, 9.447, 22.785], [8.146, 9.769, 24.6], [4.646, 6.96, 24.551], [2.898, 5.667, 24.177], [9.894, 1.67, 22.59], [2.899, 0.416, 24.177], [1.144, 6.961, 24.543], [10.135, 6.716, 16.621], [1.143, 1.713, 24.547], [2.817, 2.068, 20.395], [8.106, 5.886, 17.489], [8.808, 9.863, 16.112], [6.397, 0.418, 24.177], [2.9, 4.197, 22.786], [8.145, 3.082, 23.075], [8.023, 7.79, 20.89], [6.393, 4.198, 22.787], [2.899, 1.67, 22.595], [4.648, 9.768, 24.604], [10.249, 4.144, 19.755], [6.392, 6.921, 22.595], [6.392, 9.505, 19.122], [6.394, 9.449, 22.785], [0.951, 2.84, 20.898], [9.897, 6.92, 22.59], [8.146, 8.333, 23.074], [6.396, 5.666, 24.179], [10.322, 10.0, 14.802], [8.122, 5.801, 15.399], [9.943, 7.238, 20.463], [4.837, 8.94, 21.111], [8.152, 9.64, 18.033], [1.15, 4.519, 24.6], [2.898, 6.92, 22.593], [4.65, 1.711, 24.553], [1.425, 0.333, 20.66], [8.148, 6.958, 24.544], [2.765, 6.054, 20.405], [5.843, 7.236, 20.211], [9.898, 4.195, 22.785], [4.647, 8.33, 23.076], [1.149, 3.082, 23.073], [9.898, 5.667, 24.174], [4.103, 0.481, 19.785], [6.32, 10.622, 20.83], [9.434, 0.8, 18.59], [4.646, 3.08, 23.077], [6.396, 1.672, 22.593], [2.001, 9.43, 18.323], [0.308, 1.068, 15.984], [6.379, 10.256, 14.609], [3.764, 7.541, 19.522], [2.343, 3.643, 17.592], [2.55, 2.456, 16.058], [4.515, 4.848, 14.087], [7.238, 8.367, 15.031], [7.688, 8.27, 12.524], [5.944, 3.867, 19.548], [9.736, 7.973, 14.196], [0.738, 5.55, 20.808], [4.709, 2.813, 17.97], [0.736, 0.434, 13.277], [5.293, 1.03, 18.039], [8.825, 2.102, 16.761], [7.544, 7.885, 17.218], [7.952, 2.027, 14.789], [2.648, 4.08, 14.513], [4.075, 10.724, 16.892], [5.996, 7.993, 10.564], [2.794, 4.182, 19.448], [0.768, 7.905, 17.537], [9.731, 6.106, 14.478]]}, "run_times": ["melt and quench of 2 cells with the learned potential PET-MAD, 64 runs (168 atoms): 2,430 to 6,181 s each on 4 vCPUs (AMD EPYC, Intel Xeon).", "r²SCAN relaxation, 128 runs (168 atoms): 105 to 1,023 s each on 16 vCPUs (AMD EPYC, Intel Xeon).", "HSE06 single point, 4 runs (168 atoms): 433 to 1,474 s each on 16 vCPUs (AMD EPYC, Intel Xeon)."]}